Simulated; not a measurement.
{"formula": "Ca6ThTe8", "space_group": "Fm-3m", "property": "electric field gradients and quadrupole couplings", "method": {"name": "r²SCAN+rVV10", "program": "dft", "known_error": "In our tests on 74 crystals, 83 quadrupole couplings of various elements lay typically 10% from the measured ones, and within 25% four times in five, though small ones can be far off."}, "notes": ["The gradients are for atoms at rest. Vzz is the tensor's principal value of largest size. A coupling is the size of eQVzz/h, for the isotope's tabulated quadrupole moment Q (Stone, IAEA, INDC(NDS)-0833, 2021). A site's number counts its element's sites in the structure's order.", "Spin–orbit coupling is left out, which can move the gradients at and beside Th and Te. In our tests it moved some heavy elements' by next to nothing, and Bi's in Bi₂Se₃ by over half.", "The remaining notes are on the crystal's structure and ground state.", "The gap in r²SCAN+rVV10 is typically 20 to 30% too narrow, by our tests.", "With spin–orbit coupling a gap in r²SCAN+rVV10 is usually too narrow, so it needn't be nearer the real one than the gap without."], "values": {"sites": {"Ca": {"Vzz_1e21_V_per_m2": 0.039, "asymmetry": 0.28, "Vzz_axis": "along ⟨110⟩", "isotope": "43Ca", "quadrupole_coupling_size_MHz": 0.039, "highest_NQR_line_MHz": 0.008}, "Th": {"Vzz_1e21_V_per_m2": 0.0}, "Te1": {"Vzz_1e21_V_per_m2": 0.0}, "Te2": {"Vzz_1e21_V_per_m2": -5.43, "asymmetry": 0.0}}}, "structure": {"cell": {"a": 12.689}, "sites": [["Ca", "24d", 0, 0.25, 0.25], ["Th", "4a", 0, 0, 0], ["Te", "8c", 0.25, 0.25, 0.25], ["Te", "24e", 0.2481, 0, 0]], "relaxed_in": "r²SCAN+rVV10", "starting_structure": "a calculated one from the Alexandria database"}, "ground_state": {"method": "r²SCAN+rVV10", "program": "dft", "energy_above_hull_meV_per_atom": 21, "magnetic_order": "none"}, "run_times": {"this_property": ["r²SCAN+rVV10 single point with electric field gradients (15 atoms, 5×5×5 k-mesh): 30 s on 4 vCPUs (Intel Xeon)."]}}